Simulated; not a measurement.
{"formula": "Fr2LiYI6", "space_group": "Fm-3m", "property": "electric field gradients and quadrupole couplings", "method": {"name": "r²SCAN+rVV10", "program": "dft", "known_error": "In our tests on 74 crystals, 83 quadrupole couplings of various elements lay typically 10% from the measured ones, and within 25% four times in five, though small ones can be far off."}, "notes": ["The gradients are for atoms at rest. Vzz is the tensor's principal value of largest size. A coupling is the size of eQVzz/h, for the isotope's tabulated quadrupole moment Q (Stone, IAEA, INDC(NDS)-0833, 2021).", "Spin–orbit coupling is left out, which can move the gradients at and beside I. In our tests it moved some heavy elements' by next to nothing, and Bi's in Bi₂Se₃ by over half.", "The remaining notes are on the crystal's structure and ground state.", "Nearly all the compounds of Fr from which the hull is built are copies of like elements' compounds, so a missing competing phase is likelier than usual.", "The gap of a halide in r²SCAN+rVV10 is typically 25 to 35% too narrow, by our tests.", "With spin–orbit coupling a gap in r²SCAN+rVV10 is usually too narrow, so it needn't be nearer the real one than the gap without."], "structure": {"cell": {"a": 11.903}, "sites": [["Fr", "8c", 0.25, 0.25, 0.25], ["Li", "4a", 0, 0, 0], ["Y", "4b", 0.5, 0.5, 0.5], ["I", "24e", 0.2479, 0, 0]], "relaxed_in": "r²SCAN+rVV10", "starting_structure": "a guess, made by putting other elements into another crystal's structure, with its cell estimated from like compounds, by learned potentials and a fit to DFT's volumes"}, "values": {"sites": {"Fr": {"Vzz_1e21_V_per_m2": 0.0}, "Li": {"Vzz_1e21_V_per_m2": 0.0}, "Y": {"Vzz_1e21_V_per_m2": 0.0}, "I": {"Vzz_1e21_V_per_m2": 16.9, "asymmetry": 0.0, "Vzz_axis": "along ⟨100⟩ (along its bonds to Li and Y)", "isotope": "127I", "quadrupole_coupling_size_MHz": 282, "highest_NQR_line_MHz": 84.6}}}, "ground_state": {"method": "r²SCAN+rVV10", "program": "dft", "energy_above_hull_meV_per_atom": 0, "magnetic_order": "none"}, "notes_on_the_results": {"notes": ["Among the atoms of I, Vzz lies along 3 different directions.", "By Löwdin's projections, I's p orbital along the axis of Vzz holds 1.76 electrons, and the two across it 1.89 each on average. These counts move charge from anions to cations, so they compare only between sites with like neighbours, and to about 0.03 electron. In our tests an imbalance of under 0.2 electron followed the gradient poorly."]}, "run_times": {"this_property": ["r²SCAN+rVV10 single point with electric field gradients (10 atoms, 5×5×5 k-mesh): 48 s on 4 vCPUs (Intel Xeon).", "r²SCAN+rVV10 single point (10 atoms, 5×5×5 k-mesh): 40 s on 4 vCPUs (Intel Xeon).", "Together these used 5.9 vCPU-minutes."]}}